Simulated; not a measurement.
{"formula": "LaOI", "space_group": "P4/nmm", "property": "electric field gradients and quadrupole couplings", "method": {"name": "r²SCAN+rVV10", "program": "dft", "known_error": "In our tests on 74 crystals, 83 quadrupole couplings of various elements lay typically 10% from the measured ones, and within 25% four times in five, though small ones can be far off."}, "notes": ["The gradients are for atoms at rest. Vzz is the tensor's principal value of largest size. A coupling is the size of eQVzz/h, for the isotope's tabulated quadrupole moment Q (Stone, IAEA, INDC(NDS)-0833, 2021).", "Spin–orbit coupling is left out, which can move the gradients at and beside I. In our tests it moved some heavy elements' by next to nothing, and Bi's in Bi₂Se₃ by over half.", "The remaining notes are on the crystal's structure and ground state.", "The gap in r²SCAN+rVV10 is typically 20 to 30% too narrow, by our tests.", "With spin–orbit coupling a gap in r²SCAN+rVV10 is usually too narrow, so it needn't be nearer the real one than the gap without."], "structure": {"origin_choice": 2, "cell": {"a": 4.153, "c": 9.135}, "sites": [["La", "2c", 0.25, 0.25, 0.1297], ["O", "2a", 0.75, 0.25, 0], ["I", "2c", 0.25, 0.25, 0.666]], "relaxed_in": "r²SCAN+rVV10", "starting_structure": "a measured one from the Crystallography Open Database"}, "values": {"sites": {"La": {"Vzz_1e21_V_per_m2": 11.2, "asymmetry": 0.0, "isotope": "139La", "quadrupole_coupling_size_MHz": 55.7, "highest_NQR_line_MHz": 11.9}, "O": {"Vzz_1e21_V_per_m2": 0.37, "asymmetry": 0.0, "isotope": "17O", "quadrupole_coupling_size_MHz": 0.231, "highest_NQR_line_MHz": 0.069}, "I": {"Vzz_1e21_V_per_m2": -4.01, "asymmetry": 0.0, "Vzz_axis": "along c", "isotope": "127I", "quadrupole_coupling_size_MHz": 66.7, "highest_NQR_line_MHz": 20.0}}}, "ground_state": {"method": "r²SCAN+rVV10", "program": "dft", "energy_above_hull_meV_per_atom": 0, "magnetic_order": "none"}, "notes_on_the_results": {"notes": ["By Löwdin's projections, I's p orbital along the axis of Vzz holds 1.81 electrons, and the two across it 1.78 each on average. These counts move charge from anions to cations, so they compare only between sites with like neighbours, and to about 0.03 electron. In our tests an imbalance of under 0.2 electron followed the gradient poorly."]}, "run_times": {"this_property": ["r²SCAN+rVV10 single point with electric field gradients (6 atoms, 256 k-points): 10 s on 4 vCPUs (AMD EPYC).", "r²SCAN+rVV10 single point (6 atoms, 256 k-points): 13 s on 4 vCPUs (AMD EPYC).", "Together these used 92 vCPU-seconds."]}}